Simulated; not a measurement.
{"material": "amorphous Ge₄₈Te₅₂", "family": "infrared chalcogenide glasses", "design": {"base": "Ge", "second": "Te", "second_percent": 52, "third": null, "third_percent": 0, "fourth": null, "fourth_percent": 0}, "nominal_atomic_percent": {"Ge": 48.0, "Te": 52.0}, "method": "One cell of this glass, which learned potentials quenched from the melt and DFT then relaxed. One cell's values scatter about the glass's. The melts were cooled under a load, which was chosen to bring six trial glasses near their measured densities. So fast a quench leaves more disorder than a real glass has, and the composition may really crystallise or unmix. VASP then calculated the cells in r²SCAN+rVV10 at one k-point, without spin. A cell counts as relaxed if no force is over 0.15 eV/Å. A learned potential proposes how the ions follow a strain or a field, and directions in which it slides are pinned. That can leave one cell's modulus a fifth too high. The moduli are Voigt's averages, an upper bound. Neighbours are counted within 0.4 Å of the sum of their covalent radii but not across four-membered rings, and their means are over the atoms. The mean bond length averages each kind of bond's median. The formation energy is from the elements' crystals and molecules, whose runs had their own cutoff and k-meshes, with no correction. The electrons' responses are plain r²SCAN's. The spectrum is of independent electrons on a finer mesh, with the empty bands raised by HSE06's shift. Tauc's line is fitted where α is 100,000 to 400,000 per cm. The index is at 1550 nm, from that spectrum alone. The index leaves out the defects' absorption, below the Tauc gap or under 0.25 eV in r²SCAN. A nearly gapless cell's index can be a fifth from the others'.", "check_against_measurements": {"summary": "Against measurements on chalcogenide films and glasses, this method's mean error, and its root-mean-square error in a change, were: density 3% low and 4% (32 cases, and 1 with no value); Young's modulus 14% low and 20% (32 cases); index 7% high and 11% (18 cases); dielectric constant κ 4% high and 24% (8 cases, and 2 with no value); Tauc gap 22% low and 29% (27 cases). Over amorphous materials of all sorts, they were 1% high and 2% for 50 bond lengths, and 1% high and 13% for 53 coordination numbers. Between like materials the Tauc gap did no better than predicting no change. There were too few cases to judge dielectric constant κ. No formation energy or thermal conductivity was compared.", "properties": {"density": {"bar": "met", "least_change_taken_as_resolved": "10%"}, "Young's modulus": {"bar": "missed, with an error in a change of 20%, against a bar of 13% and 44% for predicting no change", "least_change_taken_as_resolved": "22%"}, "refractive index": {"bar": "missed, with an error in a change of 11%, against a bar of 3.5% and 22% for predicting no change", "least_change_taken_as_resolved": "13%"}, "mean bond length": {"bar": "missed, with an error in a change of 2.7% among films, against a bar of 2% and 22% for predicting no change", "least_change_taken_as_resolved": "4%"}, "mean coordination number": {"bar": "missed, with an error in a change of 13% (15% among films), against a bar of 10% and 69% for predicting no change", "least_change_taken_as_resolved": "17%"}}, "failed": {"Tauc gap, between like materials": "an error in a change of 29%, against a bar of 9% and 24% for predicting no change"}}, "atoms_in_the_cell": {"Ge": 48, "Te": 52}, "density_g_per_cm3": 5.6, "youngs_modulus_gpa": 30.155, "mean_coordination": 2.98, "mean_bond_length_angstrom": 2.678, "formation_energy_ev_per_atom": 0.063, "refractive_index": 4.721, "bulk_modulus_gpa": 23.836, "shear_modulus_gpa": 11.696, "hse06_gap_between_levels_at_gamma_ev": 0.322, "failures": ["It gave no response to a field. Its gap in r²SCAN is under 0.25 eV, which is too narrow for a finite field."], "structure_from_the_learned_potential": {"cubic_cell_side_angstrom": 14.433, "positions_angstrom": {"Ge": [[0.996, 2.551, 0.473], [7.29, 13.49, 8.802], [7.214, 7.153, 11.917], [7.31, 7.153, 9.429], [11.562, 5.185, 10.957], [12.747, 2.371, 8.609], [13.492, 13.382, 13.226], [11.085, 2.186, 13.736], [7.08, 4.132, 1.713], [5.155, 7.47, 13.503], [10.886, 11.759, 9.035], [13.203, 6.933, 8.034], [1.053, 5.969, 12.498], [0.703, 3.357, 12.604], [5.132, 7.114, 6.479], [3.237, 2.959, 1.473], [9.379, 8.114, 8.399], [11.239, 14.148, 6.109], [6.598, 0.543, 14.003], [11.423, 1.712, 4.628], [4.978, 0.719, 6.244], [3.848, 12.434, 9.535], [6.06, 0.706, 3.806], [8.866, 12.771, 2.668], [9.103, 4.882, 6.867], [5.488, 11.536, 1.026], [3.587, 3.458, 9.857], [10.112, 8.224, 6.02], [13.519, 13.078, 6.671], [12.956, 0.678, 2.56], [8.116, 3.157, 10.865], [3.515, 4.998, 2.816], [11.586, 4.343, 0.534], [0.906, 8.131, 7.061], [3.943, 0.836, 2.533], [14.017, 10.504, 2.252], [11.12, 10.315, 4.735], [2.258, 14.008, 8.332], [1.276, 9.877, 13.413], [3.109, 8.17, 10.079], [3.589, 7.01, 1.293], [1.071, 7.72, 4.545], [7.051, 10.971, 11.893], [7.165, 9.15, 3.314], [5.868, 2.264, 10.014], [14.326, 11.155, 10.17], [9.562, 7.601, 0.772], [2.898, 8.613, 3.101]], "Te": [[5.266, 12.563, 7.168], [12.908, 12.41, 3.626], [8.899, 9.02, 12.513], [4.594, 9.92, 12.734], [12.952, 1.979, 11.912], [9.798, 9.995, 2.278], [13.945, 4.811, 9.46], [4.107, 13.807, 0.351], [14.197, 14.027, 9.148], [7.968, 7.134, 4.989], [0.644, 14.402, 0.868], [12.653, 10.659, 7.419], [5.112, 3.479, 14.203], [13.57, 3.53, 2.077], [6.887, 7.25, 1.327], [9.043, 2.791, 5.146], [1.768, 12.791, 5.919], [3.723, 5.948, 11.668], [10.053, 5.284, 2.379], [7.045, 1.59, 7.721], [4.561, 9.363, 4.905], [2.879, 2.014, 7.552], [1.092, 6.718, 0.608], [2.152, 10.925, 2.153], [1.532, 12.3, 12.043], [11.773, 6.117, 5.949], [1.968, 10.406, 8.038], [6.526, 4.971, 8.326], [13.405, 2.687, 6.033], [7.744, 12.369, 14.173], [9.125, 1.157, 12.275], [1.92, 0.743, 4.189], [5.599, 14.124, 10.959], [11.493, 7.871, 9.928], [7.873, 1.325, 1.914], [1.564, 5.157, 4.579], [8.541, 5.024, 12.672], [2.642, 6.412, 7.955], [0.388, 8.423, 11.132], [12.454, 6.244, 13.428], [11.727, 11.61, 11.449], [11.193, 14.396, 0.663], [6.298, 12.43, 3.556], [9.374, 12.436, 5.444], [5.653, 4.198, 4.079], [13.123, 10.561, 14.25], [8.582, 10.601, 8.706], [13.198, 8.273, 3.389], [5.632, 8.908, 8.521], [10.576, 14.363, 8.65], [10.089, 3.461, 8.993], [2.457, 1.736, 11.57]]}}, "structure_relaxed_by_dft": {"cubic_cell_side_angstrom": 14.424, "positions_angstrom": {"Ge": [[0.838, 2.71, 0.566], [7.333, 13.406, 9.345], [7.191, 7.24, 11.997], [7.405, 7.118, 9.516], [11.768, 5.067, 10.924], [12.738, 2.272, 8.561], [13.445, 13.063, 12.922], [10.91, 2.318, 13.828], [6.936, 4.204, 1.977], [5.173, 7.535, 13.606], [10.982, 11.576, 8.877], [13.285, 6.858, 7.923], [1.338, 5.944, 12.595], [0.636, 3.489, 12.654], [5.215, 7.02, 6.546], [3.064, 3.058, 1.641], [9.558, 7.847, 8.306], [11.092, 13.949, 6.004], [6.595, 0.719, 14.216], [11.118, 1.648, 4.658], [5.306, 0.609, 6.379], [3.996, 12.422, 9.496], [5.824, 0.563, 3.835], [8.785, 12.7, 2.472], [9.176, 5.066, 7.149], [5.401, 11.602, 0.813], [3.51, 3.459, 9.781], [10.224, 8.195, 5.933], [13.62, 13.194, 6.19], [12.815, 0.795, 2.578], [8.016, 3.302, 10.928], [3.389, 5.04, 3.053], [11.435, 4.548, 0.526], [0.939, 8.157, 7.088], [3.714, 0.873, 2.614], [14.04, 10.519, 2.168], [11.076, 10.284, 4.621], [2.395, 13.879, 8.136], [1.336, 9.724, 13.388], [3.277, 8.072, 10.001], [3.582, 6.971, 1.399], [1.064, 7.813, 4.574], [6.984, 11.101, 11.763], [7.273, 9.222, 3.607], [5.798, 2.246, 10.094], [14.393, 11.259, 9.798], [9.439, 7.663, 0.71], [2.922, 8.657, 3.12]], "Te": [[5.619, 12.515, 7.296], [12.835, 12.41, 3.519], [8.858, 9.213, 12.327], [4.605, 9.939, 12.602], [12.777, 2.347, 11.922], [9.913, 10.084, 2.066], [14.102, 4.698, 9.294], [4.027, 13.953, 0.371], [14.38, 13.957, 9.019], [8.054, 7.034, 5.01], [0.453, 0.124, 0.659], [12.77, 10.726, 7.065], [5.017, 3.553, 0.002], [13.33, 3.62, 2.133], [6.809, 7.524, 1.481], [8.972, 3.165, 5.242], [2.252, 12.555, 5.783], [3.859, 5.792, 11.736], [10.056, 5.587, 2.457], [7.25, 1.454, 7.979], [4.665, 9.3, 4.929], [3.095, 1.903, 7.306], [1.072, 6.649, 0.692], [2.193, 10.995, 2.193], [1.49, 12.082, 11.941], [11.915, 6.113, 5.781], [2.143, 10.297, 8.212], [6.599, 4.953, 8.313], [13.264, 2.492, 5.974], [7.703, 12.512, 14.069], [9.043, 1.272, 12.275], [1.681, 0.356, 4.132], [5.336, 14.219, 11.184], [11.694, 7.88, 9.808], [7.815, 1.376, 2.291], [1.291, 5.21, 4.624], [8.456, 5.092, 12.815], [2.719, 6.367, 7.861], [0.533, 8.079, 11.264], [12.42, 6.327, 13.359], [11.48, 11.448, 11.404], [10.998, 0.076, 0.719], [6.146, 12.355, 3.428], [9.23, 12.229, 5.306], [5.492, 4.175, 4.335], [13.101, 10.464, 14.133], [8.717, 10.406, 8.366], [13.198, 8.3, 3.361], [5.722, 8.875, 8.542], [10.564, 14.144, 8.594], [10.077, 3.387, 9.087], [2.389, 1.87, 11.612]]}}, "run_times": ["melt and quench on a learned NEP in LAMMPS, and an anneal on PET-MAD-S 1.6, 6 runs (100 atoms): 941 to 1,327 s each on 4 vCPUs (AMD EPYC).", "r²SCAN+rVV10 relaxation in VASP, 6 runs (100 atoms): 677 to 1,501 s each on 16 vCPUs (AMD EPYC, Intel Xeon).", "r²SCAN response to a field in VASP (100 atoms): 2,201 s on 16 vCPUs (AMD EPYC).", "r²SCAN+rVV10 force constants in VASP (100 atoms): 415 s on 16 vCPUs (AMD EPYC).", "r²SCAN+rVV10 elastic constants in VASP, 6 runs (100 atoms): 776 to 1,360 s each on 16 vCPUs (AMD EPYC, Intel Xeon).", "HSE06 levels in VASP, 4 runs (100 atoms): 151 to 195 s each on 16 vCPUs (AMD EPYC, Intel Xeon).", "r²SCAN optical spectrum in VASP, 4 runs (100 atoms): 371 to 594 s each on 16 vCPUs (AMD EPYC, Intel Xeon).", "r²SCAN response to a field in VASP, with no result, 3 runs: 56 to 70 s each on 16 vCPUs (AMD EPYC, Intel Xeon)."]}